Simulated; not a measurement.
{"formula": "C6H6ClNO2", "space_group": "P2_1/m", "property": "refractive index and optical absorption", "method": {"name": "r²SCAN+rVV10 by independent particles, moved to HSE06's gap, without excitons, local fields, phonons or spin–orbit coupling", "program": "dft", "known_error": "In our tests on three crystals of molecules or rare-gas atoms the refractive index was 6 to 9% too high, partly because their relaxed cells are denser than the measured ones."}, "notes": ["Local fields, which are strong in a molecule or a molecular ion, would lower the index most along its bonds, and can halve the birefringence, though they hardly changed a carbonate's.", "The onsets rest on HSE06's gap, which is too narrow in such crystals, and leave out excitons, which lower a real edge and so take back much of that error, or reverse it. In our two tests, that gap lay 0.3 and 0.4 eV above the measured edge of absorption.", "Coordinates of k are in the reciprocal axes of the conventional cell.", "The remaining notes are on the crystal's structure and ground state.", "In a crystal of molecules, the gap in r²SCAN+rVV10 was typically 35 to 45% narrower than by G₀W₀ in our tests."], "values": {"refractive_index_at_long_wavelengths": 1.73, "electronic_permittivity": 2.98, "refractive_index_at_589_nm": 1.77, "refractive_index_at_589_nm_by_polarisation": {"along b": 1.51, "at 22° from a": 1.84, "at 12° from c": 1.92}, "birefringence_at_long_wavelengths": 0.37, "birefringence_at_589_nm": 0.411, "abbe_number": 25, "onset_of_direct_absorption_at_1_per_μm_eV": 3.77, "onset_above_band_gap_eV": 0.08, "onset_of_direct_absorption_at_10_per_μm_eV": 5.1, "direct_absorption_at_589_nm_per_μm": 0, "efficiency_of_an_ideal_solar_cell_0.5_μm_thick_by_direct_absorption_percent": 0.3}, "structure": {"cell": {"a": 7.116, "b": 6.402, "c": 7.456, "beta": 99.59}, "sites": [["C", "2e", 0.0273, 0.25, 0.2631], ["C", "2e", 0.6359, 0.25, 0.2161], ["C", "2e", 0.6415, 0.25, 0.552], ["C", "2e", 0.7387, 0.25, 0.3907], ["C", "2e", 0.9181, 0.25, 0.0917], ["C", "2e", 0.9373, 0.25, 0.4145], ["H", "2e", 0.1809, 0.25, 0.277], ["H", "2e", 0.3987, 0.25, 0.6308], ["H", "2e", 0.4822, 0.25, 0.183], ["H", "2e", 0.6495, 0.25, 0.9455], ["H", "2e", 0.9777, 0.25, 0.9671], ["H", "2e", 1.0186, 0.25, 0.5517], ["O", "2e", 0.4538, 0.25, 0.5121], ["O", "2e", 0.7314, 0.25, 0.7063], ["N", "2e", 0.7279, 0.25, 0.0746], ["Cl", "2e", 0.2933, 0.25, 0.8457]], "relaxed_in": "r²SCAN+rVV10", "starting_structure": "a measured one from the Crystallography Open Database"}, "ground_state": {"method": "r²SCAN+rVV10", "program": "dft", "energy_above_hull_meV_per_atom": 196, "magnetic_order": "none"}, "notes_on_the_results": {"notes": ["Every transition is moved up by 0.94 eV, which makes the least direct gap 3.72 eV, as in HSE06. The band gap in HSE06 is 3.69 eV, and without phonons nothing is absorbed between the two.", "The transition across r²SCAN+rVV10's least direct gap, at the zone-boundary point k = (0.5, 0, 0), is weak: its Kane energy 2|p|²/m is 0.13 eV, as a mean over polarisations. That is summed over the 2 transitions within about 0.03 eV of the lowest. The first transition at that point whose mean Kane energy is 1 eV or more lies 1.40 eV higher.", "Some polarisation reaches 1 per μm at 3.73 eV, and at 4.25 eV all of them do, a spread of 0.51 eV. The first polarisation lies at 10° from c and the last at 27° from a, 83° apart.", "Up to 11 eV, the mean ε₂, smoothed by 0.1 eV, has peaks of 0.52 at 4.5 eV, 4.5 at 6.2 eV and 2.5 at 8.9 eV.", "The remaining notes are on the crystal's structure and ground state.", "Its volume ends 5% smaller than in the measured structure from which it began. The calculation leaves out thermal and zero-point expansion."]}, "run_times": {"this_property": ["HSE06 single point with band energies (32 atoms, 30 k-points, bands at 6 k-points): 21 s on 16 vCPUs (AMD EPYC).", "r²SCAN+rVV10 single point with independent-particle optics (32 atoms, 54 k-points, 134 bands, k·p interpolation between the k-points): 22 s on 16 vCPUs (AMD EPYC).", "r²SCAN+rVV10 single point with independent-particle optics (32 atoms, 54 k-points, 1 k-point for the optics, 46 empty bands): 15 s on 16 vCPUs (AMD EPYC).", "Together these used 15 vCPU-minutes."]}}